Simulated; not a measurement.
{"formula": "C8H11ClOPtS", "space_group": "P-1", "property": "relaxed structure and formation energy", "method": {"name": "r²SCAN+rVV10", "program": "dft", "known_error": "On molecular and organic crystals with hydrogen in our tests, none with a Hubbard U, it put 14 formation energies 0.1 eV per atom below their measured enthalpies, and made volumes 5% too small, on average. Its competing phases and elements may have used any of our builds. Put on one zero, their energies agreed within 0.13 meV per atom in nine of ten, but about one magnetic run in fifty ended in another state."}, "notes": ["The values with spin–orbit coupling rest on a further run, with no atom moved. All the others leave it out.", "The hull is built from a list of measured and predicted phases of these elements, in the same method. Most of those were relaxed by a learned potential and then loosely by DFT, which in a few left the potential's cell as it was.", "In our tests the cohesive energies of 22 transition metals missed by 0.4 eV per atom on average, and a compound carries its elements' errors in proportion.", "The formation energy leaves out zero-point energy, which matters with so much hydrogen.", "The cohesive energy is relative to free atoms, and not to free molecules.", "An organic compound can lie far above the hull and still keep, since its bonds change only over high barriers.", "The groups are judged by their atoms' distances, and leave out bonds to metals.", "A label such as H1 counts that element's sites, in the structure's order.", "Our list of phases has no other structure of this formula, so none was compared.", "In a crystal of molecules, the gap in r²SCAN+rVV10 was typically 35 to 45% narrower than by G₀W₀ in our tests.", "With spin–orbit coupling a gap in r²SCAN+rVV10 is usually too narrow, so it needn't be nearer the real one than the gap without."], "values": {"formation_energy_eV_per_atom": -0.162, "energy_above_hull_meV_per_atom": 206, "cohesive_energy_eV_per_atom": 4.54, "band_gap_eV": 3.57, "gap_is_direct": false, "least_direct_gap_eV": 3.59, "density_g_per_cm3": 2.62, "volume_Å3_per_atom": 10.64, "magnetic_order": "none", "formation_energy_with_spin_orbit_eV_per_atom": -0.158, "band_gap_with_spin_orbit_eV": 3.42, "least_direct_gap_with_spin_orbit_eV": 3.45, "covalent_groups_of_non_metals_per_formula_unit": {"C6H5": 1, "C2H6OS": 1}, "dimensions_of_bonding": 0, "is_polar": false, "nearest_neighbours_Å": {"H–C": 1.08, "C–C": 1.39, "O–S": 1.47, "Pt–C": 1.99, "Pt–Cl": 2.38}, "neighbours": {"Pt": "1 C at 1.99 Å, 1 S at 2.18 Å and 2 Cl at 2.38 and 2.50 Å [PtCSCl₂ square, angles 85 to 93°]", "H1, H2, H3, H4, H5, H6, H7, H8, H9, H10 and H11": "1 C at 1.08 to 1.09 Å", "C1, C4, C6, C7 and C8": "1 H at 1.08 to 1.09 Å and 2 C at 1.39 to 1.40 Å (C–C–C 120°)", "C2 and C5": "3 H at 1.09 Å and 1 S at 1.78 Å", "C3": "2 C at 1.40 Å (119° apart) and 1 Pt at 1.99 Å", "O": "1 S at 1.47 Å", "S": "1 O at 1.47 Å, 2 C at 1.78 Å and 1 Pt at 2.18 Å", "Cl": "2 Pt at 2.38 and 2.50 Å (95° apart)"}, "shortest_distances_of_other_pairs_Å": {"Pt–Pt": 3.6}, "lowest_mixture_of_other_formulas": [{"formula": "CH4", "space_group": "I-43m", "share_of_atoms": 0.435, "formation_energy_eV_per_atom": -0.258, "structure_is_from": "the Materials Project"}, {"formula": "C", "share_of_atoms": 0.261}, {"formula": "(H3O)Cl", "space_group": "R3m", "share_of_atoms": 0.217, "formation_energy_eV_per_atom": -0.969, "structure_is_from": "the Materials Project"}, {"formula": "PtS", "space_group": "P4_2/mmc", "share_of_atoms": 0.087, "formation_energy_eV_per_atom": -0.518, "structure_is_from": "the Materials Project"}], "energy_above_that_mixture_meV_per_atom": 206}, "measured": ["Measured at an unlisted temperature: a = 5.962 Å, b = 8.003 Å, c = 11.388 Å, α = 99.24°, β = 102.01° and γ = 94.91° (Acta Crystallographica E, 2002; COD 2201465). The relaxed volume is 6.0% smaller. In the measured cell, the relaxed fractional coordinates put every atom but H within 0.13 Å of its measured place, and every H within 0.30 Å. A measured place of H is often rough, above all where it was found with X-rays, which hardly see H and put it too near the atom that it is bonded to.", "Measured: volume 11.32 Å³/atom (293 K, diffraction)."], "structure": {"cell": {"a": 5.805, "b": 7.867, "c": 11.275, "alpha": 100.22, "beta": 103.57, "gamma": 93.79}, "sites": [["Pt", "2i", 0.115, 0.4407, 0.3654], ["H", "2i", -0.0168, 0.5556, 0.1151], ["H", "2i", 0.1319, 0.0403, 0.4067], ["H", "2i", 0.1694, 0.2127, 0.7019], ["H", "2i", 0.1981, 0.7254, 0.0012], ["H", "2i", 0.254, 0.9275, 0.2866], ["H", "2i", 0.2844, 0.2862, 0.0915], ["H", "2i", 0.3316, 0.066, 0.1053], ["H", "2i", 0.4264, 0.1113, 0.3988], ["H", "2i", 0.3769, 0.1576, 0.9063], ["H", "2i", 0.3809, 0.3813, 0.5875], ["H", "2i", 0.5145, 0.2459, 0.2164], ["C", "2i", 0.1696, 0.6048, 0.1554], ["C", "2i", 0.2486, 0.0526, 0.3452], ["C", "2i", 0.2872, 0.5737, 0.2715], ["C", "2i", 0.2903, 0.7, 0.0908], ["C", "2i", 0.338, 0.1989, 0.1553], ["C", "2i", 0.3548, 0.2634, 0.7424], ["C", "2i", 0.4715, 0.2344, 0.8583], ["C", "2i", 0.4744, 0.3589, 0.6777], ["O", "2i", 0.1029, 0.8939, 0.8371], ["S", "2i", 0.1252, 0.1935, 0.2455], ["Cl", "2i", 0.1251, 0.6991, 0.5136]], "relaxed_in": "r²SCAN+rVV10", "before_relaxation": {"source": "a measured one from the Crystallography Open Database", "space_group": "P-1", "cell": {"a": 5.962, "b": 8.003, "c": 11.388, "alpha": 99.24, "beta": 102.01, "gamma": 94.91}, "sites": [["Pt", "2i", 0.1159, 0.4418, 0.3689], ["H", "2i", 0.0213, 0.5661, 0.1276], ["H", "2i", 0.1388, 0.0415, 0.4019], ["H", "2i", 0.2144, 0.2227, 0.7188], ["H", "2i", 0.2195, 0.7207, 0.0169], ["H", "2i", 0.2504, 0.9506, 0.2998], ["H", "2i", 0.3052, 0.2807, 0.105], ["H", "2i", 0.3498, 0.0943, 0.1202], ["H", "2i", 0.3912, 0.1063, 0.3961], ["H", "2i", 0.4064, 0.1684, 0.902], ["H", "2i", 0.4063, 0.376, 0.6055], ["H", "2i", 0.4924, 0.2499, 0.2158], ["C", "2i", 0.1762, 0.6079, 0.1595], ["C", "2i", 0.24, 0.0583, 0.3485], ["C", "2i", 0.2856, 0.5746, 0.2732], ["C", "2i", 0.294, 0.7021, 0.0932], ["C", "2i", 0.344, 0.2069, 0.1629], ["C", "2i", 0.37, 0.2648, 0.7488], ["C", "2i", 0.484, 0.2344, 0.8592], ["C", "2i", 0.4841, 0.3583, 0.6814], ["O", "2i", 0.0865, 0.8859, 0.8282], ["S", "2i", 0.1308, 0.1993, 0.2515], ["Cl", "2i", 0.1138, 0.6958, 0.5072]]}}, "notes_on_the_results": {"notes": ["DFT reaches this structure both by itself and after a learned potential has taken the relaxation's first steps. No distortion of lower symmetry was looked for, except any that an order of spins or orbitals brings, so the crystal may be unstable against one.", "Its volume ends 6% smaller than in the measured structure from which it began. The calculation leaves out thermal and zero-point expansion.", "The strongest bonds, judged by their lengths, form separate Pt₂H₂₂C₁₆O₂S₂Cl₂ groups, and the shortest contact between those is H–H at 2.35 Å. Between atoms other than H it is C–O at 3.25 Å.", "The formation energy is relative to fcc Pt, H₂ molecules, graphite, O₂ molecules, orthorhombic S₈ and Cl₂ molecules.", "No moments survive from a start with parallel spins.", "The band gap is indirect, from the zone-boundary point k = (0, 0, 0.5) to a point near k = (0.13, −0.33, 0.02). The least direct gap lies at a point near k = (−0.08, 0.21, 0.24). Here k is in the reciprocal axes of the conventional cell."]}, "run_times": {"relaxation_and_ground_state": ["The learned potential PET-MAD, first guess at the structure, which DFT may not use (46 atoms): 21 s on 4 vCPUs (Intel Xeon).", "r²SCAN+rVV10 single point, 3 runs (46 atoms): from 14 s to 16 s (both of those: 20 k-points, spin-polarised) on 16 vCPUs (Intel Xeon), summing to 44 s.", "r²SCAN+rVV10 relaxation, 4 runs (46 atoms): from 27 s (18 k-points, 6 steps) to 58 s (20 k-points, 15 steps) on 16 vCPUs (Intel Xeon), summing to 2.4 min.", "r²SCAN+rVV10 single point with band energies, 3 runs (46 atoms, 20 k-points): from 16 s (bands at 53 k-points) to 36 s (bands at 108 k-points) on 16 vCPUs, summing to 68 s.", "r²SCAN+rVV10+SOC single point with band energies, 2 runs (46 atoms, 18 k-points): 22 s (bands at 14 k-points) and 87 s (with a search for the band edges over many further k-points) on 16 vCPUs (AMD EPYC).", "Together these used 98 vCPU-minutes."]}}